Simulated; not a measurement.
{"formula": "Sr2NpO4", "space_group": "Pbam", "property": "Bader charges", "method": {"name": "r²SCAN+U (U = 1 eV on Np), with Bader's analysis of the density", "program": "our DFT code", "known_error": "In our tests on over 100 crystals, our DFT code's and VASP's mean charges of an element differed by 0.01 e in the median, and by about 0.3 e at most, in perchlorates, where our DFT code's match a calculation with all the electrons."}, "notes": ["A Bader charge is not an oxidation state: in a salt it's usually smaller, and in an alloy it also counts how the atoms share the space.", "Our own script averages the atoms' charges, and gives any maximum of the density on a bond between two like atoms of a non-metal or metalloid to those atoms.", "The values leave out spin–orbit coupling.", "The remaining notes are on the crystal's structure and ground state.", "The ground state's moments on neptunium are the spins alone, without the orbital moments that spin–orbit coupling brings. The real moments on neptunium, and their order, may be quite different, or they may vanish.", "r²SCAN+U can choose the wrong magnetic order, or give one to a crystal that really has none."], "caution": "The crystal's structure or ground state is in some doubt; see the notes after the results.", "structure": {"cell": {"a": 6.123, "b": 10.397, "c": 3.595}, "sites": [["Sr", "4g", 0.0624, 0.3206, 0], ["Np", "2b", 0, 0, 0.5], ["O", "4g", 0.2266, 0.0438, 0], ["O", "4h", 0.1428, 0.8064, 0.5]], "relaxed_in": "r²SCAN+U (U = 1 eV on Np)", "starting_structure": "a calculated one from the Open Quantum Materials Database"}, "values": {"mean_charges_e": {"Sr": 1.57, "Np": 2.43, "O": -1.4}, "mean_basin_volumes_Å3": {"Sr": 17.0, "Np": 17.0, "O": 15.9}}, "ground_state": {"method": "r²SCAN+U", "program": "our DFT code", "energy_above_hull_meV_per_atom": 0, "magnetic_order": "ferromagnetic", "kind_of_order_is_decided_in_this_method": false}, "notes_on_the_results": {"notes": ["The remaining notes are on the crystal's structure and ground state.", "The magnetic order is undecided, since the lowest states are too close to rank with confidence."]}, "run_times": {"this_property": ["Our DFT code, r²SCAN+U single point with Bader charges (14 atoms, 180 k-points, spin-polarised): 63 s on 16 vCPUs (Intel Xeon)."]}}